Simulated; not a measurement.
{"step": "AlF3* → AlF2* + F*", "face": "Al₃Ti(110)", "about": "Part of a network of reactions for the thermal atomic layer deposition of Al3Ti on itself. The slab was cut from the crystal at rev-vdW-DF2's lattice (a = 3.833, c = 8.610 Å), and is 8.1 Å thick, with its lowest 57% of atoms held and Al outermost. In rev-vdW-DF2 it had the lowest surface energy of 23 endings of 9 low-index faces that aren't polar, each in its smallest cell, at chemical potentials midway between those of the film's equilibria with its two neighbouring solids. In rev-vdW-DF2's tests of this slab with Cl, CO and an adatom, a finer k-mesh than the energies' moved an energy of adsorption by up to 0.03 eV (1.9%), a wider cell (where the site was the same) by 0.007 eV (0.5%), and more held layers by 0.07 eV (4.5%), where the percentages are of those energies' mean size.", "method": "Plane-wave PAW DFT in our DFT code. rev-vdW-DF2 made the structures and vibrations, from starts that learned potentials proposed, and r²SCAN+rVV10, optB88-vdW and RPBE are single points on those structures. optB88-vdW is close kin to rev-vdW-DF2, so their agreement shows little, and RPBE has no dispersion, so it binds large fragments too weakly. A star marks what is adsorbed. Each fragment is alone in its cell on a clean face, where a film that grows is crowded and rough. Energies are electronic, with no zero-point energy unless they say so. The slab is Al66Ti18, with its lowest 48 atoms held, in a cell of 1.40 nm² by 25 Å, with a dipole correction. Its k-mesh is 2×2 shifted for structures and 3×3 shifted for energies, which are extrapolated from a Gaussian smearing of 0.2 eV. Each energy had a search for lower electronic states. rev-vdW-DF2's also tested for a magnet, and the other methods have spin only where it found one. Wavenumbers are with the slab held still, so by the reduced mass the stretch of a bond to one of its atoms is too low, by up to about half where that atom is much the lighter. Reactants and products are each at their lowest found, and apart, from runs that aren't among those timed here. Free molecules and solids were relaxed in rev-vdW-DF2 too, in cells and meshes of their own, and each method has one cutoff for them and the slab. Atoms count as bonded within 1.22 times the sum of their covalent radii plus 0.1 Å, and hollows of different stacking aren't told apart.", "search": "The learned potential PET-MAD began 18 scans and 40 guesses with the bonds half made, and refined the lowest, which it also tried at 24 other places. Another learned potential climbed from 32 copies of the lowest tops. DFT tried 4 of the lowest paths, and a lower one may exist. Moves between sites and conformers are taken to be faster than the step. One calculator jumped between all these structures, which is the likely cause of any warning on its trajectory's energy.", "known_errors": ["Against 15 barriers of small molecules on Ru, Rh, Ir and NiAl, derived from measurements (three are those of functionals that match molecular beams, one of them RPBE), the mean absolute error was 0.41 eV (46% of the mean size) in rev-vdW-DF2, 0.50 (55%) in r²SCAN+rVV10, 0.35 (39%) in optB88-vdW and 0.16 (18%) in RPBE. On average rev-vdW-DF2 put the 7 from the gas 0.56 eV (77%) too low, the 5 splittings on the surface 0.29 eV (31%) too low and the 3 recombinations 0.28 eV (22%) too high. In rev-vdW-DF2, 29 differences between them of over 0.2 eV (0.87 on average) were 58% off, and 86% had the right sign. So rev-vdW-DF2 missed our pass mark (0.2 eV and 25%, with differences under 50% off and 85% right in sign). RPBE met it. Trends between faces are barely tested. No measured case had a halogen, a precursor or a large ligand, or was on Mo or a silicide.", "In all 26 whole reactions that were checked against tabulated enthalpies (of metal halides, carbonyls and RuO₄), all four methods put the way from the gaseous precursor to the film too far uphill, by a mean 1.6 to 1.9 eV a molecule (47% to 57% of the mean size). Their spread doesn't show this error, and how it's shared among the steps is unknown.", "A random 162 steps were searched again on PET-MAD alone, about three times as hard and from another seed. In rev-vdW-DF2 its top was over 0.1 eV lower (about 14% of a typical barrier) in 24, and that much higher in 11. Only 10 of the lower ones were converged saddles that lead to the products, and those were at most 0.5 eV lower.", "As a test of the program alone, VASP made r²SCAN+rVV10 single points on the same structures for 1099 steps of smaller fragments without spin. Its barriers differed from our DFT code's by a mean 0.004 eV (0.6% of their mean size), and by at most 0.03."], "outcome": "The top is a saddle that was converged on DFT's forces, with a negative curvature along its mode. DFT relaxations from its two sides gave the structures before and after it. Those could stop at 0.05 eV/Å, so either may be a shelf and no true minimum.", "top_above_the_reactants_eV": {"rev-vdW-DF2": 0.67, "r²SCAN+rVV10": 0.78, "optB88-vdW": 0.69, "RPBE": 0.63, "range": "0.15 eV, 22% of their mean size (0.11 eV without RPBE)"}, "top_above_the_free_molecule_eV": {"rev-vdW-DF2": -1.47, "r²SCAN+rVV10": -1.63, "optB88-vdW": -1.48, "RPBE": -0.95, "range": "0.68 eV, 49% of their mean size (0.16 eV without RPBE)", "signs": "agree"}, "reaction_energy_eV": {"rev-vdW-DF2": 0.53, "r²SCAN+rVV10": 0.59, "optB88-vdW": 0.55, "RPBE": 0.5, "range": "0.09 eV, 17% of their mean size (0.06 eV without RPBE)", "signs": "agree"}, "rates": {"about": "By transition-state theory, at kT/h over the highest in free energy of the top and the two sides, with no tunnelling, diffusion or count of equivalent paths. Where two fragments meet, a constant is per site, and is to be multiplied by both coverages. The adsorbate's atoms vibrate harmonically on a rigid slab, with imaginary modes and those under 50 cm⁻¹ raised to that, which understates the entropy of what is loosely bound.", "°C": [200, 300, 400], "forward": {"rev-vdW-DF2_zero_point_change_to_the_top_eV": -0.03, "rev-vdW-DF2_prefactor_over_the_top_at_300_°C_per_s": "1.2e+13", "log10_rate_constant_per_s": {"rev-vdW-DF2": [6.1, 7.4, 8.2], "r²SCAN+rVV10": [5.0, 6.4, 7.5], "optB88-vdW": [6.0, 7.2, 8.1], "RPBE": [6.6, 7.8, 8.6], "range": [1.6, 1.4, 1.1], "range_without_RPBE": [1.1, 1.0, 0.7]}}, "backward": {"rev-vdW-DF2_zero_point_change_to_the_top_eV": -0.01, "rev-vdW-DF2_prefactor_over_the_top_at_300_°C_per_s": "4.4e+12", "log10_rate_constant_per_s": {"rev-vdW-DF2": [11.1, 11.4, 11.6], "r²SCAN+rVV10": [10.6, 11.0, 11.3], "optB88-vdW": [11.2, 11.4, 11.6], "RPBE": [11.3, 11.5, 11.7], "range": [0.7, 0.5, 0.4], "range_without_RPBE": [0.6, 0.4, 0.3]}}, "from_the_gas": {"about": "Of an ideal gas that is trapped at every collision, and then either leaves or takes this step, on 15 sites a nm².", "collisions_per_site_and_s_at_10_Pa": [8800.0, 8000.0, 7400.0], "log10_chance_per_collision": {"rev-vdW-DF2": [0.0, 0.0, 0.0], "r²SCAN+rVV10": [0.0, 0.0, 0.0], "optB88-vdW": [0.0, 0.0, 0.0], "RPBE": [0.0, 0.0, 0.0], "range": [0.0, 0.0, 0.0], "range_without_RPBE": [0.0, 0.0, 0.0]}}}, "in_rev-vdW-DF2": {"apart": {"AlF3*": "Al to 4 Al and 1 Ti; F to 1 Al (×2)", "AlF2*": "Al to 4 Al and 1 Ti; F to 1 Al", "F*": "F to 2 Al"}, "along_the_path": {"before": {"eV_against_the_top_on_the_structures_mesh": -0.67, "parting_Al1–F3_Å": 1.84, "bonded": "Al to 4 Al and 1 Ti; F to 1 Al (×2)"}, "top": {"eV_against_the_top_on_the_structures_mesh": 0.0, "parting_Al1–F3_Å": 3.01, "bonded": "Al to 4 Al and 1 Ti; F to 1 Al (×2)"}, "after": {"eV_against_the_top_on_the_structures_mesh": -0.14, "parting_Al1–F3_Å": 3.49, "bonded": "Al to 4 Al and 1 Ti; F to 1 Al; F to 2 Al"}}, "at_the_top": {"bonds_to_the_slab_Å": {"Al1–Ti(s)": [2.64], "Al1–Al(s)": [2.77, 2.87, 2.94, 3.08], "F2–Al(s)": [1.9], "F3–Al(s)": [1.76]}, "own_bonds_Å": {"Al1–F2": 1.84, "Al1–F4": 1.67}, "bader_charge_e": -1.56, "bader_charges_e": {"Al1": 1.21, "F2": -0.96, "F3": -0.94, "F4": -0.88}, "work_function_eV": {"clean": 4.3, "with_it": 4.87}, "d_band_centre_of_the_bonded_atoms_when_clean_eV": 1.23, "largest_move_of_a_slab_atom_Å": 0.15, "wavenumbers_cm-1": "128i 67 93 102 116 156 206 211 329 464 479 788", "structure_Å": "Al1 0.00 0.00 1.37; F2 -1.16 -1.34 1.86; F3 -2.17 2.08 1.58; F4 0.67 0.51 2.81; Ti(s) 0.09 0.16 -1.27; Al(s) 1.47 2.32 -0.03; Al(s) -1.37 -2.06 0.11; Al(s) -1.28 2.31 0.07; Al(s) 1.46 -2.01 -0.07"}}, "notes": ["No barrier was sought between the gas and its adsorbed state."], "run_times": ["a search for a fragment's poses with the learned potential PET-MAD (88 atoms): 379 s on 16 vCPUs (Intel Xeon).", "a search for a step's saddles with the learned potential PET-MAD (88 atoms): 422 s on 16 vCPUs (Intel Xeon).", "rev-vdW-DF2 search for a saddle and its ends in our DFT code, with the learned potential PET-MAD choosing the steps, 2 runs (88 atoms): 176 to 1,002 s each on 16 vCPUs (AMD EPYC, Intel Xeon).", "rev-vdW-DF2 relaxation of a slab in our DFT code (84 atoms): 22 s on 16 vCPUs (AMD EPYC).", "rev-vdW-DF2 single point on a slab in our DFT code, with a search for lower electronic states, 3 runs (84 to 88 atoms): 16 to 228 s each on 16 vCPUs (AMD EPYC).", "r²SCAN+rVV10 single point on a slab in our DFT code, with a search for lower electronic states, 2 runs (84 to 88 atoms): 87 to 111 s each on 16 vCPUs (AMD EPYC).", "optB88-vdW single point on a slab in our DFT code, with a search for lower electronic states, 2 runs (84 to 88 atoms): 23 to 36 s each on 16 vCPUs (AMD EPYC).", "RPBE single point on a slab in our DFT code, with a search for lower electronic states, 2 runs (84 to 88 atoms): 21 to 28 s each on 16 vCPUs (AMD EPYC).", "searches for saddles and their ends with a learned potential, and not DFT (88 atoms): 5 s on one shared H100.", "rev-vdW-DF2 force constants of an adsorbate by finite differences in our DFT code (88 atoms): 203 s on 16 vCPUs (AMD EPYC)."]}